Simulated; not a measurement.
{"material": "amorphous Ge₅Se₆₃S₃₂", "nominal_atomic_percent": {"Ge": 5.0, "S": 32.0, "Se": 63.0}, "how_its_cells_were_made": "A learned potential (a NEP) cooled 6 melts of about 100 atoms (starting temperature 1200 K) at 0.7 K/ps, under 0.3 GPa, and another, PET-MAD, annealed them. VASP, in r²SCAN+rVV10 without spin, then relaxed each glass's atoms and volume at 0 K. The melts were cooled under a load, which was chosen to bring six trial glasses near their measured densities. So fast a quench leaves more disorder than a real glass has, and the composition may really crystallise or unmix.", "cell": "Number 6 of 6. One cell's values scatter about the glass's.", "atoms_in_the_cell": {"Ge": 5, "S": 32, "Se": 63}, "structure": {"method": "A learned potential's quench, last relaxed in r²SCAN+rVV10 by our DFT code.", "cubic_cell_side_angstrom": 14.337, "positions_angstrom": {"Ge": [[7.27, 12.42, 8.32], [9.73, 4.94, 3.77], [12.98, 4.57, 4.42], [4.44, 5.83, 10.31], [4.87, 2.55, 12.01]], "S": [[2.38, 0.91, 8.0], [0.39, 6.6, 7.49], [9.98, 2.02, 12.72], [7.66, 14.27, 3.33], [1.24, 11.76, 1.07], [13.08, 7.6, 8.25], [12.43, 3.12, 6.09], [0.52, 1.56, 0.95], [1.63, 7.63, 0.26], [11.87, 13.58, 5.22], [5.46, 8.64, 5.17], [12.35, 11.6, 5.19], [12.52, 6.72, 4.73], [2.72, 10.78, 8.15], [1.98, 3.84, 11.35], [12.77, 11.23, 7.18], [8.14, 3.69, 4.7], [13.26, 5.37, 0.85], [8.63, 13.79, 0.29], [2.44, 5.86, 11.3], [12.58, 3.83, 8.0], [2.89, 2.99, 12.98], [1.59, 7.93, 6.55], [11.45, 3.75, 2.99], [4.67, 10.85, 1.23], [3.53, 3.38, 5.28], [0.7, 12.3, 10.63], [3.99, 1.95, 8.69], [0.06, 12.52, 7.17], [0.66, 4.17, 3.61], [9.16, 3.89, 12.83], [5.87, 4.43, 11.3]], "Se": [[8.72, 11.28, 6.77], [6.0, 5.11, 6.9], [13.45, 12.04, 0.59], [3.17, 8.63, 8.02], [1.19, 11.77, 3.27], [4.82, 0.78, 10.4], [13.72, 0.63, 2.72], [9.4, 1.96, 5.48], [11.48, 6.46, 0.07], [5.27, 8.04, 10.59], [7.08, 12.19, 3.27], [10.3, 9.44, 2.8], [10.46, 6.43, 5.5], [9.99, 12.08, 0.34], [13.22, 7.33, 10.44], [8.48, 11.52, 11.54], [7.35, 6.96, 13.34], [8.38, 6.38, 9.5], [1.79, 13.05, 12.36], [5.28, 7.96, 12.94], [13.38, 2.23, 13.84], [10.81, 5.31, 12.44], [9.57, 9.46, 11.68], [9.62, 9.49, 7.95], [0.65, 1.35, 9.35], [12.73, 9.86, 0.04], [11.58, 13.51, 11.99], [4.71, 12.3, 2.86], [4.52, 1.91, 3.96], [12.52, 8.86, 2.15], [9.97, 1.21, 0.48], [6.99, 3.31, 8.0], [7.66, 0.46, 5.55], [6.55, 11.22, 10.24], [8.84, 8.71, 13.79], [3.47, 11.31, 12.21], [13.38, 0.07, 6.79], [13.56, 10.79, 11.28], [5.13, 11.97, 13.65], [3.93, 5.4, 8.03], [3.84, 11.68, 6.44], [5.23, 13.31, 7.37], [5.85, 3.53, 0.85], [1.27, 14.1, 3.74], [3.89, 2.76, 1.86], [1.41, 2.86, 5.31], [13.5, 0.64, 12.1], [9.08, 4.38, 8.58], [6.33, 1.76, 13.7], [2.71, 6.99, 3.6], [8.7, 5.95, 1.88], [6.97, 8.4, 3.64], [3.36, 6.79, 1.35], [6.63, 6.11, 2.98], [0.27, 3.63, 8.82], [8.08, 0.16, 9.31], [7.95, 7.74, 7.61], [0.57, 5.85, 13.82], [0.53, 8.79, 11.16], [11.52, 13.09, 9.71], [10.37, 11.74, 2.71], [3.55, 9.13, 4.12], [10.29, 0.4, 8.57]]}}, "density": {"method": "The volume that VASP's r²SCAN+rVV10 gave after the learned potential's quench.", "known_error": "It was about 4% under the measured density in 32 chalcogenide glasses and films.", "g_per_cm3": 3.59}, "thermal_conductivity": {"method": "Calculated by the harmonic theory of Allen and Feldman, in r²SCAN+rVV10 without spin, by our plane-wave PAW DFT code. That relaxed the cell's atoms again at its volume, to 0.003 eV/Å, and found its force constants by perturbation theory, at 300 eV and Γ. They were interpolated to 4×4×4 wavevectors, with the long-ranged forces of the Born charges. A mode's diffusivity sums its couplings to the others by the heat flux, and we gave that sum's delta function a Gaussian's standard deviation of 0.42 meV, which is four spacings of the lower half of the modes. The modes have Bose–Einstein statistics, and the structure is frozen at every temperature. Anharmonicity, the long free paths of sound waves, any electrons' heat and a film's interfaces are left out.", "known_error": "It usually reads low, and it failed its check on changes. For about 35 chalcogenide glasses and films at room temperature, it gave a median of about 0.75 of the measured value, and 0.6 to 1.15 for eight in ten. Most bulk selenides read about 0.7, as did Ge₂Sb₂Te₅, the best-measured film, while one laboratory's films and two Te-rich glasses mostly read high. It followed the changes among bulk Ge–Ga–Se glasses, but among like tellurides it did worse than assuming none. Other temperatures are unchecked, and many such glasses soften or crystallise below 600 K.", "at_300_k_w_per_m_k": 0.131, "along_x_y_and_z_at_300_k_w_per_m_k": [0.142, 0.121, 0.13], "by_temperature_w_per_m_k": {"100 K": 0.122, "150 K": 0.127, "200 K": 0.129, "250 K": 0.13, "300 K": 0.131, "400 K": 0.132, "500 K": 0.132, "600 K": 0.132}}, "dielectric_response": {"method": "Perturbation theory in r²SCAN+rVV10 by our DFT code, on one shifted k-point, with the ions' part from the harmonic modes at Γ. One soft mode can dominate that part in a cell.", "known_error": "These weren't checked against measurements, and defect levels in a quenched cell's gap can inflate them. In 99 chalcogenide cells the electronic constant was a median 6% above that of a method in VASP, and the static one 9%.", "electronic_dielectric_constant": 6.13, "static_dielectric_constant": 7.0, "mean_born_charges_e": {"Ge": 2.47, "S": -0.35, "Se": -0.02}}, "run_times": ["r²SCAN+rVV10 relaxation, perturbation theory with a field and Allen–Feldman sums in our DFT code (100 atoms): 825 s on 16 vCPUs (AMD EPYC)."]}